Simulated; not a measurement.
{"formula": "SnGeF6", "space_group": "C2/c", "property": "band gap under pressure", "method": {"name": "r²SCAN, from cells of slightly less and more volume with the shape and atoms relaxed, at 0 K", "program": "dft", "known_error": "In our tests of r²SCAN on nine mostly stiff crystals without moments, the gap's dE/d ln V was on average 1.0 eV from the measured one and its dE/dP 7 meV per GPa, though a soft crystal's error per GPa can be many times that."}, "notes": ["The slopes leave out spin–orbit coupling, which can change them.", "The remaining notes are on the crystal's structure and ground state.", "The gap of a halide in r²SCAN is typically 25 to 35% too narrow, by our tests."], "caution": "Some of these results are doubtful; see the notes after them.", "structure": {"cell": {"a": 9.547, "b": 4.947, "c": 9.565, "beta": 103.26}, "sites": [["Sn", "4e", 0, 0.2384, 0.25], ["Ge", "4c", 0.25, 0.25, 0], ["F", "8f", 0.09, 0.4067, 0.8837], ["F", "8f", 0.1474, 0.0438, 0.5096], ["F", "8f", 0.1977, 0.3847, 0.1568]], "relaxed_in": "r²SCAN", "starting_structure": "a calculated one from the Alexandria database"}, "values": {"gap_slope_with_pressure_meV_per_GPa": 2.7, "gap_slope_with_log_volume_eV": -0.06, "least_direct_gap_slope_with_log_volume_eV": -0.15, "hydrostatic_bulk_modulus_GPa": 21.7}, "ground_state": {"method": "r²SCAN", "program": "dft", "energy_above_hull_meV_per_atom": 0, "band_gap_eV": 5.01, "band_gap_with_spin_orbit_eV": 4.98, "magnetic_order": "none"}, "notes_on_the_results": {"notes": ["With 2% less and more volume (steps of 0.02 in ln V), and the shape and atoms relaxed, the pressure changes by +0.47 and −0.40 GPa, which is a bulk modulus of 21.7 GPa. Each 1% of volume changes a by 0.28%, b by 0.42% and c by 0.35%, and the angles too.", "The r²SCAN gap changes by −1 meV when squeezed and by −3 meV when stretched, so dE/d ln V is −0.06 eV and dE/dP is 2.7 meV per GPa. The two sides differ, so that slope is rough.", "The least direct gap changes by +2 meV when squeezed and by −3 meV when stretched, so its dE/d ln V is −0.15 eV and its dE/dP is 6.7 meV per GPa.", "A slope of under 1 eV in the volume is within the method's error, so even its sign is unsure."]}, "run_times": {"this_property": ["r²SCAN relaxation in a fixed cell, 7 runs (16 atoms, 200 k-points): from 10 s (3 steps) to 13 s (5 steps) on 16 vCPUs, summing to 83 s.", "r²SCAN single point with band energies, 3 runs (16 atoms, 50 k-points): from 3 s (bands at 52 k-points) to 6 s (bands at 55 k-points) on 16 vCPUs (AMD EPYC), summing to 13 s.", "Together these used 26 vCPU-minutes."]}}